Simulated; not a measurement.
{"formula": "AgCo2F6", "space_group": "P-1", "property": "phonon spectrum", "method": {"name": "harmonic phonons by finite displacements in r²SCAN+U", "program": "The DFT code for the forces and phonopy 4.13 for the interpolation, with our own scripts for the force constants and sums", "known_error": "In our tests of r²SCAN on magnetic insulators, mostly with a U, the highest optical frequency at Γ, without any longitudinal shift, was typically 1% from the measured one and at worst 35% (17 crystals), and the entropy, which lacks the spins' part, up to 22% too low (4)."}, "notes": ["The force constants are from frozen waves at 8 distinct wavevectors, on a superlattice that is at least 9 Å across. The softest waves were calculated again with more k-points.", "On a superlattice under 10 Å across the displacements may be off by 5% or more, since it has few of the long waves on which they rest.", "The sums over the modes are given whether or not the crystal survives to each temperature, and leave out anharmonicity, thermal expansion and the spins' part.", "An instability between the calculated wavevectors could be missed, as could a weak one to a uniform strain.", "The Debye temperature is that of a Debye spectrum with the same mean frequency, and can lie far from the usual one, which rests on the sound waves.", "The dispersion's lines are in the reciprocal axes of the conventional cell, and run from Γ up to the wave that doubles the primitive cell. A point with * is interpolated, which is least sure for the lowest branches, and can make a real mode imaginary. On a superlattice under 10 Å across, a low mode with * can be off by half or more, as one was in our test of HfVGe. Without the LO–TO splitting, its longitudinal modes may be too low at ζ = 0, and any interpolated point is less sure.", "Wavevectors q are in the reciprocal axes of the conventional cell.", "The remaining notes are on the crystal's structure and ground state.", "r²SCAN+U can choose the wrong magnetic order, or give one to a crystal that really has none."], "caution": "Some of these results are doubtful; see the notes after them.", "values": {"has_imaginary_modes": false, "highest_frequency_cm-1": 444, "optical_frequencies_at_gamma_cm-1": [109, 109, 131, 143, 148, 174, 196, 205, 219, 223, 245, 255, 274, 279, 301, 324, 326, 340, 347, 365, 383, 384, 395, 432], "frequencies_at_zone_boundary_cm-1": {"q = (0, 1/2, 1/2)": [50, 77, 86, 97, 108, 119, 147, 153, 158, 179, 190, 197, 229, 231, 252, 255, 265, 267, 304, 315, 327, 374, 375, 389, 418, 431, 440], "q = (1/2, 1/2, 0)": [51, 80, 85, 89, 114, 134, 137, 152, 160, 172, 189, 209, 228, 239, 249, 264, 294, 295, 318, 330, 338, 355, 380, 390, 396, 428, 428], "q = (1/2, 0, 1/2)": [53, 80, 86, 89, 114, 135, 137, 152, 161, 166, 186, 205, 235, 239, 253, 264, 285, 299, 309, 326, 339, 356, 383, 389, 407, 419, 428], "q = (1/2, 0, 0)": [57, 76, 92, 101, 108, 118, 127, 142, 159, 199, 210, 216, 224, 240, 248, 254, 260, 275, 295, 319, 337, 355, 378, 404, 405, 429, 441], "q = (0, 0, 1/2)": [64, 78, 89, 98, 105, 125, 140, 162, 169, 179, 187, 210, 218, 223, 249, 266, 273, 287, 317, 319, 331, 347, 380, 385, 406, 426, 440], "q = (1/2, 1/2, 1/2)": [64, 78, 89, 101, 109, 136, 138, 142, 144, 167, 183, 212, 242, 245, 259, 264, 295, 313, 316, 336, 367, 370, 371, 381, 382, 396, 431], "q = (0, 1/2, 0)": [65, 81, 88, 90, 107, 125, 138, 152, 162, 167, 194, 211, 215, 223, 252, 267, 274, 296, 319, 326, 344, 347, 373, 383, 410, 419, 439]}, "dispersion_cm-1": {"(ζ, 0, 0)": {"ζ = 0": [0, 0, 0, 109, 109, 131, 143, 148, 174, 196, 205, 219, 223, 245, 255, 274, 279, 301, 324, 326, 340, 347, 365, 383, 384, 395, 432], "ζ = 1/4*": [33, 44, 65, 112, 117, 128, 135, 138, 163, 199, 210, 213, 224, 244, 254, 272, 274, 280, 303, 319, 332, 352, 377, 391, 393, 419, 436], "ζ = 1/2": [57, 76, 92, 101, 108, 118, 127, 142, 159, 199, 210, 216, 224, 240, 248, 254, 260, 275, 295, 319, 337, 355, 378, 404, 405, 429, 441]}, "(0, ζ, 0)": {"ζ = 0": [0, 0, 0, 109, 109, 131, 143, 148, 174, 196, 205, 219, 223, 245, 255, 274, 279, 301, 324, 326, 340, 347, 365, 383, 384, 395, 432], "ζ = 1/4*": [40, 44, 85, 99, 111, 121, 143, 149, 154, 196, 200, 207, 220, 235, 261, 272, 274, 295, 315, 321, 343, 356, 364, 383, 398, 409, 436], "ζ = 1/2": [65, 81, 88, 90, 107, 125, 138, 152, 162, 167, 194, 211, 215, 223, 252, 267, 274, 296, 319, 326, 344, 347, 373, 383, 410, 419, 439]}, "(0, 0, ζ)": {"ζ = 0": [0, 0, 0, 109, 109, 131, 143, 148, 174, 196, 205, 219, 223, 245, 255, 274, 279, 301, 324, 326, 340, 347, 365, 383, 384, 395, 432], "ζ = 1/4*": [39, 48, 85, 100, 111, 122, 146, 150, 153, 198, 206, 208, 213, 242, 255, 277, 283, 291, 304, 323, 329, 354, 370, 385, 393, 416, 437], "ζ = 1/2": [64, 78, 89, 98, 105, 125, 140, 162, 169, 179, 187, 210, 218, 223, 249, 266, 273, 287, 317, 319, 331, 347, 380, 385, 406, 426, 440]}}, "density_of_states": {"bin_width_cm-1": 25, "percent_of_modes": [0, 1, 5, 7, 8, 6, 6, 5, 8, 6, 8, 6, 6, 5, 5, 7, 5, 4]}, "mean_frequency_cm-1": 240, "mean_frequency_by_element_cm-1": {"Ag": 132, "Co": 221, "F": 264}, "debye_temperature_of_the_mean_frequency_K": 460, "widest_gap_cm-1": 0, "zero_point_energy_meV_per_atom": 44.6, "vibrational_free_energy_meV_per_atom": {"50 K": 44, "100 K": 42, "200 K": 28, "298 K": 5, "600 K": -106, "1000 K": -311}, "vibrational_entropy_J_per_K_mol_atoms": {"50 K": 2.2, "100 K": 7.6, "200 K": 18.3, "298 K": 26.5, "600 K": 42.8, "1000 K": 55.3}, "isochoric_heat_capacity_J_per_K_mol_atoms": {"50 K": 4.6, "100 K": 11.4, "200 K": 19.1, "298 K": 21.9, "600 K": 24.1, "1000 K": 24.6}, "isochoric_specific_heat_at_298_K_J_per_g_K": 0.581, "mean_on_site_force_constant_N_per_m": {"Ag": 146, "Co": 218, "F": 90}, "rms_displacement_along_one_axis_at_298_K_Å": {"Ag": 0.094, "Co": 0.099, "F": 0.124}, "rms_displacement_along_one_axis_at_0_K_Å": {"Ag": 0.039, "Co": 0.044, "F": 0.066}, "rms_displacement_by_axis_at_298_K_Å": {"Ag": {"a": 0.094, "b": 0.094, "c": 0.09}, "Co": {"a": 0.116, "b": 0.091, "c": 0.086}, "F": {"a": 0.132, "b": 0.123, "c": 0.115}}}, "structure": {"cell": {"a": 4.713, "b": 5.225, "c": 5.282, "alpha": 117.65, "beta": 92.86, "gamma": 90.95}, "sites": [["Ag", "1a", 0, 0, 0], ["Co", "2i", 0.4985, 0.6647, 0.3298], ["F", "2i", 0.2708, 0.9916, 0.3416], ["F", "2i", 0.275, 0.3387, 0.9862], ["F", "2i", 0.2795, 0.6357, 0.6308]], "relaxed_in": "r²SCAN+U (U = 2.3 eV on Co)", "starting_structure": "a calculated one from the Alexandria database"}, "ground_state": {"method": "r²SCAN+U", "program": "dft", "energy_above_hull_meV_per_atom": 38, "magnetic_order": "antiferromagnetic"}, "notes_on_the_results": {"notes": ["With so small a gap the electrons are smeared by 0.15 eV, as a metal's are, which can put some of them across it.", "The band gap in r²SCAN+U is too small for Born charges, so the LO–TO splitting is left out near Γ, and the top of each band of modes may be too low. So may the highest frequency, and any gap between the bands may be too wide or not be real.", "The zone's boundary is listed only where a wave doubles the cell. The softest mode there has 62% of its kinetic energy on F and 38% on Co. F moves furthest.", "The spectrum has no gap wider than 6 cm⁻¹.", "The forces are those of its calculated antiferromagnetic order at 0 K.", "The remaining notes are on the crystal's structure and ground state.", "The crystal's relaxation began in space group P-31m with 9 atoms in the primitive cell, and didn't keep that symmetry.", "The crystal has moments on Ag, which has no U, and in our tests on such compounds so narrow a gap in r²SCAN+U was typically a seventh of HSE06's."]}, "run_times": {"this_property": ["r²SCAN+U single point, 152 runs (spin-polarised): from 65 s (18 atoms, 320 k-points) to 9.7 min (36 atoms, 160 k-points) on 16 vCPUs, summing to 10 h.", "phonopy, phonon spectrum and thermal properties from given force constants (9 atoms): 2 s on 4 vCPUs (AMD EPYC).", "phonopy, phonon density of states from given force constants (9 atoms): 1 s on 4 vCPUs (AMD EPYC).", "phonopy, phonon dispersion from given force constants (9 atoms): 1 s on 4 vCPUs (AMD EPYC).", "Together these used 167 vCPU-hours."]}}